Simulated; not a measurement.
{"formula": "Ba2B10O17", "space_group": "P-1", "property": "Bader charges", "method": {"name": "r²SCAN, with Bader's analysis of the density", "program": "our DFT code", "known_error": "In our tests on over 100 crystals, our DFT code's and VASP's mean charges of an element differed by 0.01 e in the median, and by about 0.3 e at most, in perchlorates, where our DFT code's match a calculation with all the electrons."}, "notes": ["A Bader charge is not an oxidation state: in a salt it's usually smaller, and in an alloy it also counts how the atoms share the space.", "Our own script averages the atoms' charges, and gives any maximum of the density on a bond between two like atoms of a non-metal or metalloid to those atoms.", "The remaining notes are on the crystal's structure and ground state.", "The gap in r²SCAN is typically 20 to 30% too narrow, by our tests."], "values": {"mean_charges_e": {"Ba": 1.71, "B": 2.44, "O": -1.64}, "mean_basin_volumes_Å3": {"Ba": 24.5, "B": 1.4, "O": 14.7}}, "structure": {"cell": {"a": 6.732, "b": 9.926, "c": 10.116, "alpha": 76.09, "beta": 82.74, "gamma": 72.88}, "sites": [["Ba", "2i", 0.2279, 0.4775, 0.2097], ["Ba", "2i", 0.2477, 0.0219, 0.278], ["B", "2i", 0.0142, 0.7686, 0.4742], ["B", "2i", 0.1356, 0.2497, 0.9798], ["B", "2i", 0.2164, 0.7069, 0.8839], ["B", "2i", 0.2365, 0.5045, 0.5308], ["B", "2i", 0.247, 0.1071, 0.6979], ["B", "2i", 0.2698, 0.9905, 0.9532], ["B", "2i", 0.2727, 0.7991, 0.6299], ["B", "2i", 0.3008, 0.3894, 0.7828], ["B", "2i", 0.3577, 0.2436, 0.4765], ["B", "2i", 0.5038, 0.729, 0.0108], ["O", "2i", 0.0509, 0.1337, 0.6602], ["O", "2i", 0.0706, 0.6654, 0.9774], ["O", "2i", 0.1343, 0.0976, 0.0087], ["O", "2i", 0.121, 0.6242, 0.4482], ["O", "2i", 0.1603, 0.3117, 0.8327], ["O", "2i", 0.1564, 0.7767, 0.7538], ["O", "2i", 0.1668, 0.2311, 0.4301], ["O", "2i", 0.1674, 0.8293, 0.5153], ["O", "2i", 0.2491, 0.498, 0.6675], ["O", "2i", 0.2949, 0.2629, 0.0552], ["O", "2i", 0.3216, 0.0087, 0.8155], ["O", "2i", 0.3642, 0.8659, 0.0396], ["O", "2i", 0.3462, 0.3953, 0.4693], ["O", "2i", 0.3976, 0.1577, 0.6145], ["O", "2i", 0.4157, 0.6702, 0.9194], ["O", "2i", 0.4742, 0.8022, 0.6258], ["O", "2i", 0.469, 0.374, 0.8519]], "relaxed_in": "r²SCAN", "starting_structure": "a measured one from the Crystallography Open Database"}, "ground_state": {"method": "r²SCAN", "program": "our DFT code", "energy_above_hull_meV_per_atom": 0, "magnetic_order": "none"}, "run_times": {"this_property": ["Our DFT code, r²SCAN single point with Bader charges (58 atoms, 72 k-points): 63 s on 16 vCPUs (AMD EPYC)."]}}